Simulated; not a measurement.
{"material": "amorphous SiO₂/largely crystalline HfO₂ with an oxide layer of 75% Ba and 25% Ca", "family": "dipole layers between amorphous silica and largely crystalline hafnia", "design": {"dopant": "Ca", "codopant": "Ba", "share": 75}, "added_cations_1e14_per_cm2": {"Ba": 5.44, "Ca": 1.81}, "method": "Learned potentials made this structure. NEP89 quenched the two films, and PET-MAD relaxed them, and then, with every mass set to 25 u, melted the middle of the stack at 5000 K, held it at 3200 K for 4.5 ps, cooled it to 1400 K in 9 ps and then to 100 K, and relaxed it. r²SCAN at 500 eV (PAW, Γ point, dipole correction) then relaxed it for up to 12 steps, towards 0.12 eV/Å. Atoms tagged 0 stayed where the potentials put them, and those tagged 2 moved as one body. The undoped stacks' and crystalline oxides' values were calculated beforehand in the DFT code, with the same PAW files. A threshold shift is the vacuum step of a blank, which is the same stack with a layer of HfO₂, less this stack's.", "check_against_measurements": "This method missed its check: for six elements, differences between mean shifts were 0.32 V off, where 0.25 was allowed and predicting no change gives 0.44. That supports a large change's direction, and not its size. The other quantities are unchecked. No measured shift was compared for Ba. No measured shift was compared for Ca.", "limits": "There is no silicon channel, gate metal or fixed charge, and the layer was put at the interface by hand. The potentials have no explicit long-range electrostatics. PET-MAD's energies favour large dipoles more than r²SCAN's do, so it probably exaggerates differences between layers. The slab's free faces can set its gap. The melt's height is fixed by an assumed volume for each oxide, which the added thickness mostly repeats.", "note": "This is one small glass. Its step scatters from glass to glass by 0.6 to 1.2 V, depending on the layer, so only the mean of many is a prediction. A state's shares are as the DFT code divides it among the atoms, and another division would give other shares.", "zero_of_the_shifts": "The blank only adds HfO₂ to HfO₂, which should shift nothing, yet its vacuum step lies 0.26 ± 0.05 V from that of the stack with no layer, for an unknown cause. So the zero of these shifts is unsure by about that much, and those from the blank were mostly more negative than the measured ones.", "threshold_shift_of_all_cells_V": {"mean": -1.33, "standard_error": 0.085, "cells": 128, "mean_from_the_stack_with_no_layer": -1.065}, "r2SCAN": {"vacuum_step_hafnia_less_silica_eV": 0.564, "slab_gap_eV": 3.471, "highest_filled_state_shares": {"O": 0.95, "Si": 0.0, "Hf": 0.05, "Ba": 0.0, "Ca": 0.0}, "lowest_empty_state_shares": {"O": 0.65, "Si": 0.16, "Hf": 0.03, "Ba": 0.14, "Ca": 0.02}, "threshold_shift_V": -1.298, "largest_force_left_eV_per_angstrom": 0.564, "dopants": {"Ba": {"effective_coordination_number": 5.65, "oxygen_bond_angstrom": 2.699, "share_of_its_oxygens_on_Si": 0.41, "share_of_its_oxygens_on_Hf": 0.63}, "Ca": {"effective_coordination_number": 4.6, "oxygen_bond_angstrom": 2.308, "share_of_its_oxygens_on_Si": 0.5, "share_of_its_oxygens_on_Hf": 0.6}}, "Si_O_Si_bridges": 45, "oxygens_on_one_Si": 7, "O_O_bonds": 0}, "structure_from_the_learned_potentials": {"cell_angstrom": [10.5, 10.5, 30.0], "elements": "O O Si O O O O O O O Si O O O Si Si O O Si Si O O Si Si O O Si O Si Si O Si Si Si Si Si O Si Si O Si O Si O O O O O Si O O O O O O Si O O O O O O O Si O O Si O O O O O O Hf Hf Hf O O O Hf O O O O O Hf O O O Hf Hf Hf O O O Hf O O O O O Hf O O O O O O O Hf O O O O Hf O Hf O O Hf Hf O O O Hf O O O O O Hf O Hf Hf Hf Hf O Hf O O O Hf O Hf Ba O O O O Ba O O Ba O Ba Ca Ca Ba O Ba", "tags": "1010001011010010111101101000001110001111111110101111000010000010000101112211222121112211111212222121121221212212111112122111222222211112111222211111111111111111", "positions_angstrom": [[8.746, 8.778, 10.372], [10.096, 2.97, 6.381], [1.765, 0.3, 11.505], [10.276, 7.886, 8.504], [8.275, 9.634, 7.86], [0.673, 5.413, 7.622], [8.542, 5.518, 10.3], [6.567, 9.819, 5.716], [1.236, 6.437, 10.104], [0.7, 1.472, 11.973], [7.968, 6.648, 6.73], [6.23, 4.844, 11.446], [10.433, 0.871, 7.925], [6.603, 4.826, 8.722], [8.42, 6.746, 13.57], [10.237, 1.318, 6.37], [4.098, 4.842, 13.348], [8.447, 3.702, 17.145], [7.755, 9.181, 11.627], [2.278, 5.434, 10.862], [8.426, 7.992, 5.874], [4.266, 3.18, 11.325], [4.658, 4.657, 11.813], [3.906, 7.888, 8.28], [3.876, 5.78, 10.887], [9.047, 0.356, 5.746], [1.273, 0.52, 8.756], [5.052, 3.951, 6.9], [8.095, 9.594, 6.248], [8.754, 8.41, 8.812], [6.96, 2.967, 13.5], [5.204, 8.098, 10.939], [3.115, 2.532, 10.117], [2.573, 0.771, 6.216], [4.541, 2.48, 7.351], [5.128, 10.182, 6.381], [3.144, 1.105, 11.093], [0.464, 2.948, 12.529], [8.227, 3.638, 12.856], [8.531, 5.223, 12.998], [6.912, 5.605, 10.142], [6.232, 9.409, 10.996], [2.459, 4.908, 13.718], [2.285, 3.993, 10.199], [1.85, 5.801, 12.423], [2.347, 10.496, 7.652], [9.841, 7.37, 13.918], [4.578, 6.407, 8.131], [9.319, 4.076, 10.323], [0.089, 4.034, 11.333], [6.254, 7.052, 10.257], [8.292, 3.149, 11.213], [7.896, 7.128, 8.299], [5.435, 1.147, 7.063], [3.135, 2.264, 6.555], [9.962, 4.317, 7.343], [9.626, 2.946, 13.487], [4.354, 2.448, 8.957], [2.32, 7.533, 8.041], [6.473, 6.124, 6.372], [8.878, 5.3, 6.62], [1.109, 0.936, 5.536], [4.077, 8.424, 9.81], [0.96, 6.769, 8.516], [9.624, 3.639, 8.79], [4.681, 8.892, 7.266], [5.628, 5.337, 7.523], [1.833, 1.957, 9.204], [3.78, 10.468, 5.457], [1.824, 9.628, 12.557], [1.756, 3.436, 13.37], [1.118, 10.123, 10.097], [5.806, 5.61, 22.533], [7.061, 2.108, 24.114], [8.537, 3.718, 19.132], [5.871, 2.232, 20.366], [8.53, 5.612, 22.719], [5.807, 2.109, 22.532], [5.769, 0.359, 24.489], [3.298, 7.276, 19.17], [5.768, 7.365, 24.488], [10.002, 2.144, 18.825], [2.11, 5.583, 18.746], [1.951, 7.333, 20.683], [0.514, 3.861, 24.48], [9.646, 7.361, 23.007], [4.945, 7.362, 15.922], [9.925, 7.271, 20.889], [7.474, 1.82, 19.242], [5.671, 7.933, 14.279], [8.871, 0.34, 18.868], [7.064, 9.107, 24.114], [7.276, 9.604, 19.178], [3.282, 2.111, 22.728], [5.81, 9.106, 22.53], [9.644, 3.86, 23.006], [0.515, 0.36, 24.481], [7.367, 5.502, 18.889], [8.531, 9.11, 22.72], [4.652, 5.597, 18.851], [9.867, 0.359, 20.824], [4.394, 7.363, 23.018], [1.868, 0.359, 20.266], [8.211, 7.359, 24.537], [2.956, 3.861, 24.54], [4.576, 7.322, 20.881], [5.768, 3.863, 24.489], [4.992, 0.369, 20.774], [8.209, 3.861, 24.532], [1.806, 9.109, 24.114], [9.896, 3.849, 20.844], [0.514, 7.36, 24.481], [7.228, 6.67, 14.656], [7.115, 7.355, 20.562], [6.017, 5.595, 20.411], [4.733, 7.853, 12.445], [0.82, 2.114, 20.344], [0.557, 5.605, 22.524], [9.925, 5.546, 18.87], [1.808, 5.608, 24.113], [7.063, 5.611, 24.114], [2.006, 8.683, 18.502], [8.281, 7.51, 17.276], [7.093, 3.855, 20.676], [9.645, 0.361, 23.008], [3.279, 9.113, 22.728], [2.955, 0.361, 24.543], [3.28, 5.612, 22.727], [0.554, 2.108, 22.526], [8.211, 0.359, 24.536], [4.395, 0.361, 23.019], [4.772, 8.705, 18.709], [8.628, 7.171, 19.18], [0.837, 9.091, 20.348], [5.842, 9.001, 20.4], [4.396, 3.863, 23.017], [1.938, 3.868, 20.756], [3.329, 3.959, 19.278], [4.592, 3.906, 20.923], [0.556, 9.106, 22.526], [8.527, 2.11, 22.72], [1.808, 2.11, 24.112], [2.954, 7.361, 24.541], [0.746, 5.585, 20.43], [6.346, 5.079, 16.537], [4.778, 2.584, 18.724], [2.04, 2.612, 18.517], [7.676, 7.809, 12.514], [2.057, 5.378, 15.146], [0.501, 4.022, 16.762], [6.273, 9.628, 14.953], [8.97, 0.018, 16.932], [8.036, 0.972, 14.816], [9.9, 8.96, 18.961], [6.182, 1.526, 11.097], [0.675, 7.871, 12.148], [6.51, 8.821, 17.1], [10.486, 8.395, 16.447], [8.147, 0.01, 12.354], [3.359, 0.409, 18.222]]}, "structure_after_r2SCAN": {"cell_angstrom": [10.5, 10.5, 30.0], "elements": "O O Si O O O O O O O Si O O O Si Si O O Si Si O O Si Si O O Si O Si Si O Si Si Si Si Si O Si Si O Si O Si O O O O O Si O O O O O O Si O O O O O O O Si O O Si O O O O O O Hf Hf Hf O O O Hf O O O O O Hf O O O Hf Hf Hf O O O Hf O O O O O Hf O O O O O O O Hf O O O O Hf O Hf O O Hf Hf O O O Hf O O O O O Hf O Hf Hf Hf Hf O Hf O O O Hf O Hf Ba O O O O Ba O O Ba O Ba Ca Ca Ba O Ba", "tags": "1010001011010010111101101000001110001111111110101111000010000010000101112211222121112211111212222121121221212212111112122111222222211112111222211111111111111111", "positions_angstrom": [[8.802, 8.772, 10.376], [10.096, 2.97, 6.381], [1.802, 0.252, 11.486], [10.276, 7.886, 8.504], [8.275, 9.634, 7.86], [0.673, 5.413, 7.622], [8.533, 5.467, 10.33], [6.567, 9.819, 5.716], [1.234, 6.394, 10.082], [0.705, 1.394, 11.914], [7.968, 6.648, 6.73], [6.246, 4.881, 11.475], [10.433, 0.871, 7.925], [6.603, 4.826, 8.722], [8.47, 6.686, 13.53], [10.237, 1.318, 6.37], [4.111, 4.767, 13.271], [9.273, 2.562, 16.726], [7.795, 9.077, 11.652], [2.28, 5.397, 10.838], [8.426, 7.992, 5.874], [4.358, 3.144, 11.272], [4.677, 4.641, 11.742], [3.906, 7.888, 8.28], [3.872, 5.755, 10.831], [9.047, 0.356, 5.746], [1.273, 0.52, 8.756], [5.052, 3.951, 6.9], [8.095, 9.594, 6.248], [8.754, 8.41, 8.812], [7.08, 2.821, 13.702], [5.242, 8.107, 10.917], [3.176, 2.497, 10.128], [2.573, 0.771, 6.216], [4.541, 2.48, 7.351], [5.128, 10.182, 6.381], [3.184, 1.075, 11.131], [0.487, 2.868, 12.473], [8.278, 3.493, 12.922], [8.429, 5.089, 13.172], [6.912, 5.594, 10.146], [6.305, 9.383, 10.982], [2.492, 4.825, 13.624], [2.289, 3.93, 10.249], [1.851, 5.749, 12.388], [2.347, 10.496, 7.652], [9.962, 7.192, 13.668], [4.578, 6.407, 8.131], [9.258, 4.0, 10.342], [0.058, 3.953, 11.311], [6.242, 7.038, 10.205], [8.234, 3.08, 11.267], [7.896, 7.128, 8.299], [5.435, 1.147, 7.063], [3.135, 2.264, 6.555], [9.962, 4.317, 7.343], [9.702, 2.832, 13.473], [4.354, 2.448, 8.957], [2.32, 7.533, 8.041], [6.473, 6.124, 6.372], [8.878, 5.3, 6.62], [1.109, 0.936, 5.536], [4.095, 8.431, 9.802], [0.96, 6.769, 8.516], [9.624, 3.639, 8.79], [4.681, 8.892, 7.266], [5.628, 5.337, 7.523], [1.858, 1.92, 9.249], [3.78, 10.468, 5.457], [1.874, 9.584, 12.537], [1.825, 3.335, 13.266], [1.16, 10.072, 10.075], [6.795, 4.421, 22.07], [8.05, 0.919, 23.651], [9.469, 2.574, 18.764], [6.796, 1.039, 19.915], [9.518, 4.423, 22.256], [6.796, 0.919, 22.069], [6.758, -0.83, 24.026], [4.286, 6.137, 18.625], [6.756, 6.176, 24.025], [10.962, 1.001, 18.336], [3.096, 4.417, 18.249], [2.95, 6.158, 20.169], [1.503, 2.671, 24.017], [10.634, 6.171, 22.544], [4.69, 6.985, 15.615], [10.924, 6.128, 20.416], [8.431, 0.621, 18.836], [5.634, 7.823, 14.305], [9.862, -0.793, 18.5], [8.052, 7.918, 23.651], [8.402, 8.326, 18.896], [4.27, 0.922, 22.265], [6.798, 7.916, 22.068], [10.632, 2.671, 22.543], [1.504, -0.83, 24.018], [8.369, 4.375, 18.515], [9.52, 7.92, 22.257], [5.654, 4.425, 18.312], [10.893, -0.797, 20.368], [5.382, 6.174, 22.555], [2.882, -0.77, 19.759], [9.199, 6.169, 24.074], [3.944, 2.671, 24.077], [5.535, 6.127, 20.387], [6.756, 2.673, 24.026], [5.992, -0.833, 20.298], [9.197, 2.671, 24.07], [2.795, 7.92, 23.651], [10.864, 2.668, 20.378], [1.502, 6.171, 24.018], [7.398, 6.843, 14.741], [8.086, 6.149, 20.196], [6.962, 4.42, 19.965], [4.749, 7.884, 12.416], [1.819, 0.94, 19.859], [1.546, 4.415, 22.061], [10.885, 4.398, 18.44], [2.796, 4.419, 23.65], [8.051, 4.421, 23.651], [3.025, 7.578, 18.074], [9.208, 6.325, 16.848], [8.04, 2.666, 20.228], [10.633, -0.828, 22.545], [4.268, 7.924, 22.265], [3.944, -0.828, 24.08], [4.268, 4.423, 22.264], [1.543, 0.919, 22.063], [9.199, -0.83, 24.072], [5.384, -0.828, 22.556], [5.883, 7.489, 18.208], [9.588, 6.093, 18.798], [1.882, 7.955, 19.87], [6.82, 7.789, 19.969], [5.384, 2.674, 22.554], [2.914, 2.687, 20.241], [4.3, 2.771, 18.76], [5.546, 2.728, 20.437], [1.545, 7.916, 22.063], [9.516, 0.92, 22.257], [2.797, 0.921, 23.649], [3.942, 6.171, 24.078], [1.742, 4.436, 19.962], [7.353, 4.452, 16.243], [5.762, 1.393, 18.243], [3.016, 1.474, 17.947], [7.69, 7.626, 12.408], [2.061, 5.232, 15.062], [1.354, 3.096, 16.432], [6.229, 9.448, 15.192], [9.5, -1.08, 16.545], [8.402, 0.693, 15.157], [10.938, 7.853, 18.458], [5.896, 1.238, 12.016], [0.639, 7.918, 11.927], [7.746, 8.055, 16.704], [11.445, 7.422, 15.982], [8.171, -0.18, 12.524], [4.431, -0.799, 17.531]]}, "run_times": ["melt and quench of 2 cells with the learned potential PET-MAD, 64 runs (160 atoms): 2,040 to 4,809 s each on 4 vCPUs (AMD EPYC, Intel Xeon).", "r²SCAN relaxation, 128 runs (160 atoms): 93 to 1,182 s each on 16 vCPUs (AMD EPYC, Intel Xeon).", "HSE06 single point, 4 runs (160 atoms): 399 to 710 s each on 16 vCPUs (AMD EPYC, Intel Xeon)."]}